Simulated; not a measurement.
{"film": "amorphous In–Hf–Zn oxide (In:Hf:Zn = 3:1:2)", "defect": "one added H", "series": "Added H atoms in amorphous In–Hf–Zn oxide (In:Hf:Zn = 3:1:2), from site to site", "method": "Plane-wave PAW DFT in our DFT code, at the one k-point (¼, ¼, ¼) and at the film's own fixed lattice. r²SCAN found the structures, with the middle of a smooth cutoff at 330 eV in the searches and then at 540 eV. HSE06, DD-PBE0 and HISS are single points at those structures, at 510 eV. DD-PBE0 has 1/ε∞ = 0.251 of exact exchange, by the film's calculated ε∞, and HISS is a double range-separated hybrid. An even number of electrons was relaxed without spin, and then tested for a lower magnetic state in r²SCAN, but in the hybrids only at saddles with a narrow gap. \"HSE06, relaxed\" is no single point, but has each structure converged again in HSE06. At each charge DFT relaxed starting structures about the site, and for a full shell that stayed there a learned potential proposed more. The lowest form at the site was taken, which needn't be the lowest in the cell. Where hops were searched, it then settled, step by step, into any lower minimum that it reaches with its electrons kept, either over less than 0.2 eV or, if that minimum is no hop away, by a way no higher than its lowest hop. Values are for the settled form unless they say otherwise. H was searched throughout one sphere, of radius 3.5 Å about an O, so its forms lie at different places. At +1 it's a hydroxyl. At −1 it was searched as H⁻ on metal, and separately as a hydroxyl beside two electrons that metals trap within 4.2 Å of the H, and a level takes the lower of those in each method unless it says otherwise. That second search mostly began by drawing two metals together as the O between them made way, or by making room for a lone pair on any Sn, Sb or Ge. It had no learned potential, hops or settling, so how fast its form arises is unknown, and charge 0 wasn't started from it. A hop moves an O or H by over 1.5 Å to another site, or changes what an H is bonded to. It keeps any trapped electrons at every minimum and saddle on its way, and in r²SCAN has a barrier back of at least 0.15 eV. Its barrier is r²SCAN's highest saddle over the start, with no zero-point energy or correction for images. Where it has several, those within 0.1 eV of that one were tested too, and some lower ones, as where its prefactor is large. Its rate adds the waiting time over any of them that lengthens the wait by a quarter or more in some method. An untested one may still be the slowest. A rate is along that one way, and counts no time in any minimum but the start. A hop's end may fall further. A single hop may be undone, so these aren't the activation energies of diffusion. Climbing-image nudged elastic bands (NEBs) ran towards the likeliest neighbouring minima. A saddle was sought at each hump, and any that converged was relaxed down both sides, until saddles, or NEBs with no hump, joined the two ends, or a few rounds had run. The lowest hops found are given, with each sort of end in turn. Rates are from harmonic transition-state theory with quantum modes and no thermal expansion, times Skodje and Truhlar's tunnelling factor for a parabolic barrier. A prefactor is one saddle's rate divided by exp(−barrier/kT), so it includes the zero-point energy, which the barrier leaves out. Every method's rate has r²SCAN's prefactor, in which any other mode within 15 cm⁻¹ of zero counts as 15. The modes are the whole cell's, at the lower cutoff. Structures and charges are r²SCAN's. A metal counts as bonded to O and to H within 2.65 and 2.45 Å for In, 2.75 and 2.45 Å for Hf and 2.5 and 2.25 Å for Zn. A bond to O is broken or made if it passes that by 0.15 Å on both sides. Coordinates are in Å from the O, the vacant site, the H or the middle of two H.", "film's_making": "The film is modelled by 6 cubic and periodic cells of 145 atoms, with no surface and no hydrogen of their own. They're fully oxidised (In at +3, Hf at +4, Zn at +2), so no cation dopes them, and they have no carriers. A learned potential cooled each from a melt, at 30 K/ps from 1,900 to 700 K, at no pressure. Its cations began mixed at random, and cells so small can't show whether they would separate. 1 more of this film's cells was dropped for beginning to crystallise. r²SCAN relaxed the cells to zero pressure, though a cube keeps a shear stress, mostly of 1 to 2 GPa, and aged them: it put a vacancy (neutral, and +2) or a proton at each O, or a hydride beside each metal atom, relaxed, undid that and relaxed again, and kept forms that were over 0.04 eV lower with no O–O or metal–metal bond. A wider search can still find lower ones. A sputtered or ALD film isn't made so, and its structure may differ.", "known_errors": "A random sample of defects was repeated, across some tens of amorphous oxides of In or Sn with various other cations. At the same structures, 55 r²SCAN barriers differed in VASP by 0.04 eV (root mean square; 5% of their mean). Against the RPA at the same structures, 227 barriers differed by 14% of their mean in r²SCAN, 8% in HSE06, 7% in DD-PBE0 and 18% in HISS (root mean squares). On average r²SCAN's were 7% lower, and HISS's 7% higher. The following tests are of the same methods in amorphous In–Ga–Zn oxides, and not in this film. At 34 sites r²SCAN's search was repeated with twice the effort and another seed. Of their 50 lowest barriers, 37 stayed within 0.05 eV. The rest moved by a median of 24%, and three several-fold, mostly as the defect began in another form. At the full cutoff and with opposite finite differences, 12 hops' r²SCAN prefactors moved by 0.08 of a decade (root mean square; 20%), but the harmonic approximation itself wasn't tested. Converged again in cells eight times as large, in r²SCAN at the lower cutoff, 61 barriers moved by 0.10 eV (root mean square; 12% of their mean), and most where the defect rearranges the film widely. Nine more had saddles whose filled level lay over r²SCAN's conduction edge or within 0.3 eV of it, and at least four of those ionised. Even with their electrons kept at the defect, the nine fell by 25% on average (17% in HSE06 at those structures), and two by over 75%. ", "lab_check": "Nothing that this method gives for defects in this film has been checked against measurements. Against six measured amorphous oxides with Sn or Mg, HSE06's gaps were on average 31% too narrow, and HISS's and DD-PBE0's 12 and 15% off (root mean squares). What follows is of the same method in oxides of In, Ga and Zn alone. We found no measurement of single hops in a film, or of H⁻'s, so only H⁺'s long-range diffusion was tested. For H⁺ in crystalline In₂O₃, HSE06's diffusivity at 450 °C was 6 times the measured one, within our bar of 30 times, but its activation energy was 44% (0.21 eV) too high, which misses our bar of 25%. In amorphous InGaZnO₄, HSE06's diffusivity (a geometric mean of eight cells) was off from four measured ones by a factor of 12 (from the logarithms' root mean square), within the bar of 30, being about 12 times too low at 100 °C and 19 times too high at 400. Its activation energy was 54% (0.44 eV) over the slope through those four, which misses the bar of 25%, and the other methods' were 46 to 68% over. The search was widened after the first comparison, in which HSE06 had a factor of 14 and 61%. The four are from one study, by way of a later paper's figure, of films rich in H whose ratio we took to be 1:1:1, and don't lie on one line: deuterium's slope up to 200 °C is 0.89 eV, and H's from 300 °C is 1.29. In crystalline ZnO, where we set no bar as measured slopes disagree, HSE06's diffusivity at 300 °C was about 85 times two measured ones, which traps may lower. Models of films' anneals and transistors' drift that were built on like calculations have missed their tests against measurements.", "cell": {"atoms": "In30 Hf10 Zn20 O85", "side_Å": 12.21, "film's_density_g/cm³": 7.16}, "site": "cell 2, site 129, an O that was chosen at random, apart from its cell's others", "charges": [{"charge": "+1", "start": {"hydrogen_is": "a hydroxyl", "hydrogen": [{"nearest_O_Å": 1.009, "next_O_Å": 1.56, "between_those_O_Å": 2.55, "nearest_O's_metals": "In at 2.10 Å (6 O), Zn at 2.12 Å (4 O), Hf at 2.31 Å (7 O)", "Bader_charge_e": 0.62}]}, "search": "29 relaxations at neighbouring places, 58 NEBs and 67 saddles", "hops": [{"hop": "the proton moves to another O", "saddles_on_the_way": 3, "at_the_highest": "H turns on its O", "H_moves_Å": [1.53], "film's_change": {"furthest_move": "O by 1.24 Å", "move_over_0.5_Å": "7 O, 3 In and 2 Zn", "bonds_broken": "6 In–O and 2 Zn–O", "bonds_made": "6 In–O, 1 Hf–O and 2 Zn–O"}, "saddle": {"its_unstable_mode_moves_most": "H", "hydrogen": [{"nearest_O_Å": 0.979, "next_O_Å": 1.84, "between_those_O_Å": 2.6, "nearest_O's_metals": "In at 2.10 Å (6 O), Zn at 2.12 Å (4 O), Hf at 2.44 Å (7 O), In at 2.44 Å (6 O)", "Bader_charge_e": 0.61}], "atoms_within_3.5_Å_of_the_moving_H_xyz": "H 0.00 0.00 0.00; O 0.71 -0.04 0.68; O 0.05 -0.22 -1.83; O -2.03 0.11 0.07; In 1.70 1.38 -1.05; Zn -0.35 1.03 2.17; In 0.41 -2.01 1.35; In -1.82 -1.36 -1.37; In -1.63 2.13 -0.66; O -1.04 -0.70 2.63; O 1.72 2.30 0.81; O 0.19 2.31 -2.13; O -1.43 2.40 1.46; O -1.50 -2.77 0.46; O 1.18 -3.04 -0.38; In 1.23 -1.88 -2.41; Hf 2.75 0.72 1.78; O 3.35 0.38 -0.15", "imaginary_wavenumber_cm⁻¹": 293}, "end": {"hydrogen_is": "a hydroxyl", "hydrogen": [{"nearest_O_Å": 0.993, "next_O_Å": 1.75, "between_those_O_Å": 2.74, "nearest_O's_metals": "In at 2.15 Å (5 O), In at 2.28 Å (6 O), In at 2.28 Å (6 O)", "Bader_charge_e": 0.6}]}, "end_over_the_start_eV": {"r²SCAN": 0.28, "HSE06": 0.26, "DD-PBE0": 0.26, "HISS": 0.33, "HSE06, relaxed": 0.27}, "barrier_eV": {"r²SCAN": 0.54, "HSE06": 0.54, "DD-PBE0": 0.53, "HISS": 0.61, "HSE06, relaxed": 0.54}, "barrier's_range_across_methods": {"eV": 0.07, "percent_of_their_mean": 13}, "zero-point_change_eV": -0.04, "other_saddles_that_slow_it": [{"over_r²SCAN's_highest_eV": {"r²SCAN": -0.11, "HSE06": -0.07, "DD-PBE0": -0.07, "HISS": -0.04}, "imaginary_wavenumber_cm⁻¹": 38, "zero-point_change_eV": -0.04, "prefactor_THz": {"100 °C": 18.0, "250 °C": 16.0, "400 °C": 15.0}}], "rates": {"100 °C": {"prefactor_THz": 32.0, "log10_of_the_rate_per_second": {"r²SCAN": 6.1, "HSE06": 6.1, "DD-PBE0": 6.2, "HISS": 5.1, "HSE06, relaxed": 6.1}, "range_in_decades": 1.1, "H's_rate_over_D's": 1.1}, "250 °C": {"prefactor_THz": 32.0, "log10_of_the_rate_per_second": {"r²SCAN": 8.2, "HSE06": 8.2, "DD-PBE0": 8.2, "HISS": 7.4, "HSE06, relaxed": 8.2}, "range_in_decades": 0.8, "H's_rate_over_D's": 1.1}, "400 °C": {"prefactor_THz": 34.0, "log10_of_the_rate_per_second": {"r²SCAN": 9.3, "HSE06": 9.3, "DD-PBE0": 9.3, "HISS": 8.6, "HSE06, relaxed": 9.3}, "range_in_decades": 0.7, "H's_rate_over_D's": 1.1}}, "notes": ["Its rates, and H's over D's (in r²SCAN), count the other saddle given too, while the barrier and the prefactor beside them are those of r²SCAN's highest alone. A height over it is from single points at both saddles, as the search left them, with spin tested only at a narrow gap. Relaxed HSE06 takes HSE06's."]}, {"hop": "the proton moves to another O", "saddles_on_the_way": 2, "H_moves_Å": [2.56], "film's_change": {"furthest_move": "In by 0.72 Å", "move_over_0.5_Å": "1 In, 1 Zn and 1 O", "bonds_broken": "3 In–O and 1 Zn–O", "bonds_made": "2 In–O and 1 Zn–O"}, "saddle": {"its_unstable_mode_moves_most": "H", "hydrogen": [{"nearest_O_Å": 1.136, "next_O_Å": 1.28, "between_those_O_Å": 2.3, "nearest_O's_metals": "Zn at 1.98 Å (4 O), In at 2.17 Å (6 O), Hf at 2.26 Å (7 O)", "Bader_charge_e": 0.6}], "atoms_within_3.5_Å_of_the_moving_H_xyz": "H 0.00 0.00 0.00; O 0.66 0.92 0.04; O 0.02 -1.28 -0.08; Hf 1.83 -0.78 0.98; In 1.12 0.52 -2.04; Zn -1.38 -0.22 2.03; O 0.53 -0.36 2.49; O -2.39 0.86 0.83; In -2.48 0.65 -1.24; O 2.63 -0.59 -0.99; O -0.79 1.07 -2.64; Zn 0.80 2.89 0.18; Zn 0.83 1.65 2.51; In -0.66 -3.09 0.64; O -1.37 -1.60 -2.51; O -2.12 -1.99 1.89", "imaginary_wavenumber_cm⁻¹": 757}, "end": {"hydrogen_is": "a hydroxyl", "hydrogen": [{"nearest_O_Å": 0.971, "next_O_Å": 2.15, "between_those_O_Å": 3.11, "nearest_O's_metals": "Zn at 1.99 Å (4 O), In at 2.29 Å (6 O), Hf at 2.33 Å (7 O), Zn at 2.49 Å (5 O)", "Bader_charge_e": 0.57}]}, "end_over_the_start_eV": {"r²SCAN": 0.5, "HSE06": 0.53, "DD-PBE0": 0.53, "HISS": 0.58, "HSE06, relaxed": 0.53}, "barrier_eV": {"r²SCAN": 0.8, "HSE06": 0.87, "DD-PBE0": 0.88, "HISS": 1.0, "HSE06, relaxed": 0.87}, "barrier's_range_across_methods": {"eV": 0.21, "percent_of_their_mean": 23}, "zero-point_change_eV": -0.12, "rates": {"100 °C": {"prefactor_THz": 480.0, "log10_of_the_rate_per_second": {"r²SCAN": 3.9, "HSE06": 2.9, "DD-PBE0": 2.8, "HISS": 1.2, "HSE06, relaxed": 3.0}, "range_in_decades": 2.8, "H's_rate_over_D's": 3.2}, "250 °C": {"prefactor_THz": 180.0, "log10_of_the_rate_per_second": {"r²SCAN": 6.6, "HSE06": 5.9, "DD-PBE0": 5.8, "HISS": 4.6, "HSE06, relaxed": 5.9}, "range_in_decades": 2.0, "H's_rate_over_D's": 2.3}, "400 °C": {"prefactor_THz": 110.0, "log10_of_the_rate_per_second": {"r²SCAN": 8.1, "HSE06": 7.5, "DD-PBE0": 7.5, "HISS": 6.5, "HSE06, relaxed": 7.6}, "range_in_decades": 1.5, "H's_rate_over_D's": 1.9}}}, {"hop": "the proton moves to another O", "saddles_on_the_way": 4, "at_the_highest": "H turns on its O", "H_moves_Å": [2.61], "film's_change": {"furthest_move": "O by 1.25 Å", "move_over_0.5_Å": "6 O, 1 In and 3 Zn", "bonds_broken": "4 In–O and 2 Zn–O", "bonds_made": "6 In–O, 1 Hf–O and 2 Zn–O"}, "saddle": {"its_unstable_mode_moves_most": "H", "hydrogen": [{"nearest_O_Å": 0.967, "next_O_Å": 2.19, "between_those_O_Å": 2.6, "nearest_O's_metals": "In at 2.11 Å (6 O), Hf at 2.29 Å (7 O), Zn at 2.30 Å (4 O), In at 2.47 Å (6 O)", "Bader_charge_e": 0.56}], "atoms_within_3.5_Å_of_the_moving_H_xyz": "H 0.00 0.00 0.00; O -0.50 0.47 0.68; O 1.90 1.08 -0.12; In -1.12 -1.40 1.43; O -1.35 0.43 -1.83; In 0.23 2.11 -1.02; O -0.29 -2.37 -0.32; O 1.14 -0.93 2.12; Hf 1.30 1.31 1.83; In -0.22 -1.25 -2.43; Zn 1.75 -2.28 -0.25; O 1.76 -1.31 -2.00; O 0.16 2.91 0.89; Zn -1.80 1.67 2.15", "imaginary_wavenumber_cm⁻¹": 190}, "end": {"hydrogen_is": "a hydroxyl", "hydrogen": [{"nearest_O_Å": 0.987, "next_O_Å": 1.77, "between_those_O_Å": 2.53, "nearest_O's_metals": "In at 2.07 Å (6 O), Zn at 2.11 Å (4 O), In at 2.16 Å (6 O)", "Bader_charge_e": 0.6}]}, "end_over_the_start_eV": {"r²SCAN": 0.65, "HSE06": 0.71, "DD-PBE0": 0.71, "HISS": 0.91, "HSE06, relaxed": 0.71}, "barrier_eV": {"r²SCAN": 0.96, "HSE06": 0.97, "DD-PBE0": 0.97, "HISS": 1.08, "HSE06, relaxed": 0.97}, "barrier's_range_across_methods": {"eV": 0.12, "percent_of_their_mean": 12}, "zero-point_change_eV": -0.04, "other_saddles_that_slow_it": [{"over_r²SCAN's_highest_eV": {"r²SCAN": -0.01, "HSE06": 0.01, "DD-PBE0": 0.01, "HISS": 0.07}, "imaginary_wavenumber_cm⁻¹": 79, "zero-point_change_eV": -0.03, "prefactor_THz": {"100 °C": 37.0, "250 °C": 41.0, "400 °C": 45.0}}, {"over_r²SCAN's_highest_eV": {"r²SCAN": -0.09, "HSE06": 0.04, "DD-PBE0": 0.05, "HISS": 0.24}, "imaginary_wavenumber_cm⁻¹": 753, "zero-point_change_eV": -0.18, "prefactor_THz": {"100 °C": 7200.0, "250 °C": 2600.0, "400 °C": 1600.0}}], "rates": {"100 °C": {"prefactor_THz": 84.0, "log10_of_the_rate_per_second": {"r²SCAN": 0.6, "HSE06": 0.1, "DD-PBE0": 0.2, "HISS": -2.3, "HSE06, relaxed": 0.1}, "range_in_decades": 2.9, "H's_rate_over_D's": 0.8}, "250 °C": {"prefactor_THz": 95.0, "log10_of_the_rate_per_second": {"r²SCAN": 4.3, "HSE06": 4.0, "DD-PBE0": 4.0, "HISS": 2.3, "HSE06, relaxed": 4.0}, "range_in_decades": 2.0, "H's_rate_over_D's": 0.9}, "400 °C": {"prefactor_THz": 110.0, "log10_of_the_rate_per_second": {"r²SCAN": 6.4, "HSE06": 6.1, "DD-PBE0": 6.2, "HISS": 4.8, "HSE06, relaxed": 6.1}, "range_in_decades": 1.6, "H's_rate_over_D's": 0.9}}, "notes": ["Its rates, and H's over D's (in r²SCAN), count the other saddles given too, while the barrier and the prefactor beside them are those of r²SCAN's highest alone. A height over it is from single points at both saddles, as the search left them, with spin tested only at a narrow gap. Relaxed HSE06 takes HSE06's."]}], "notes": ["It also shifts to and from a neighbouring place, over less than 0.2 eV and with too low a barrier back to count as a hop."]}, {"charge": "−1", "start": {"hydrogen_is": "H on metal", "hydrogen": [{"nearest_O_Å": 2.288, "its_metals": "Zn at 1.96 Å (4 O), Hf at 2.05 Å (6 O), Hf at 2.15 Å (6 O), In at 2.37 Å (5 O)", "Bader_charge_e": -0.59}]}, "search": "22 relaxations at neighbouring places, 11 NEBs and 21 saddles", "ionising": "It can give electrons to the conduction band, as it becomes a hydroxyl. In r²SCAN the lowest such way found has its top 1.76 eV over the start. That is only an upper bound, and has no rate, since the band lies well over its true edge at this k-point.", "hops": [{"hop": "H moves among the metals", "saddles_on_the_way": 1, "H_moves_Å": [4.88], "film's_change": {"furthest_move": "O by 0.61 Å", "move_over_0.5_Å": "1 O", "bonds_broken": "1 Zn–O"}, "saddle": {"its_unstable_mode_moves_most": "H", "hydrogen": [{"nearest_O_Å": 2.257, "its_metals": "Hf at 2.01 Å (6 O), Zn at 2.21 Å (5 O)", "Bader_charge_e": -0.57}], "atoms_within_3.5_Å_of_the_moving_H_xyz": "H 0.00 0.00 0.00; Hf 1.76 -0.68 0.72; Zn -1.52 -0.90 1.34; O 0.16 -0.48 2.20; Zn 1.12 1.63 -1.38; O 1.99 -0.17 -1.36; O -0.95 1.67 -1.54; O 1.32 -2.57 0.18; O -2.86 -0.75 -0.25; O -2.04 1.47 1.88; In 0.92 -1.26 -2.74; In -0.14 1.54 2.77; In -1.67 2.74 0.21; O -1.30 -0.97 -2.86; Hf -2.59 0.24 -2.02; O 0.42 3.10 1.04; Zn -0.33 -3.34 -0.34; O 3.00 0.83 1.29", "imaginary_wavenumber_cm⁻¹": 351}, "end": {"hydrogen_is": "H on metal", "hydrogen": [{"nearest_O_Å": 2.337, "its_metals": "Zn at 1.57 Å (3 O), Zn at 1.72 Å (5 O)", "Bader_charge_e": -0.43}]}, "end_over_the_start_eV": {"r²SCAN": -0.17, "HSE06": -0.08, "DD-PBE0": -0.09, "HISS": -0.08, "HSE06, relaxed": -0.09}, "barrier_eV": {"r²SCAN": 1.0, "HSE06": 1.08, "DD-PBE0": 1.07, "HISS": 1.21, "HSE06, relaxed": 1.08}, "barrier's_range_across_methods": {"eV": 0.21, "percent_of_their_mean": 20}, "zero-point_change_eV": -0.1, "rates": {"100 °C": {"prefactor_THz": 420.0, "log10_of_the_rate_per_second": {"r²SCAN": 1.1, "HSE06": 0.1, "DD-PBE0": 0.1, "HISS": -1.7, "HSE06, relaxed": 0.1}, "range_in_decades": 2.9, "H's_rate_over_D's": 1.8}, "250 °C": {"prefactor_THz": 260.0, "log10_of_the_rate_per_second": {"r²SCAN": 4.8, "HSE06": 4.1, "DD-PBE0": 4.1, "HISS": 2.7, "HSE06, relaxed": 4.1}, "range_in_decades": 2.0, "H's_rate_over_D's": 1.5}, "400 °C": {"prefactor_THz": 210.0, "log10_of_the_rate_per_second": {"r²SCAN": 6.9, "HSE06": 6.3, "DD-PBE0": 6.3, "HISS": 5.3, "HSE06, relaxed": 6.3}, "range_in_decades": 1.6, "H's_rate_over_D's": 1.4}}}, {"hop": "H moves among the metals", "saddles_on_the_way": 1, "H_moves_Å": [3.22], "film's_change": {"furthest_move": "O by 0.89 Å", "move_over_0.5_Å": "2 O", "bonds_made": "1 Zn–O"}, "saddle": {"its_unstable_mode_moves_most": "H", "hydrogen": [{"nearest_O_Å": 2.15, "its_metals": "Zn at 1.62 Å (3 O), Hf at 2.03 Å (6 O)", "Bader_charge_e": -0.47}], "atoms_within_3.5_Å_of_the_moving_H_xyz": "H 0.00 0.00 0.00; Zn -1.34 0.52 -0.75; Hf -0.37 -1.59 1.21; O 0.68 2.04 -0.12; O 0.83 -0.07 2.04; O -1.57 -1.51 -0.51; Hf 0.27 1.96 1.87; O 2.82 -0.18 -1.37; Zn 2.65 -1.68 -0.24; O -1.18 1.68 -2.39; Hf 2.42 1.74 -1.06; O -1.81 2.16 1.57; O 1.53 -2.68 1.00; O -2.09 -1.17 2.30", "imaginary_wavenumber_cm⁻¹": 376}, "end": {"hydrogen_is": "H on metal", "hydrogen": [{"nearest_O_Å": 2.285, "its_metals": "Zn at 1.64 Å (4 O), Hf at 2.08 Å (6 O)", "Bader_charge_e": -0.52}]}, "end_over_the_start_eV": {"r²SCAN": 0.52, "HSE06": 0.62, "DD-PBE0": 0.62, "HISS": 0.69, "HSE06, relaxed": 0.61}, "barrier_eV": {"r²SCAN": 2.33, "HSE06": 2.41, "DD-PBE0": 2.41, "HISS": 2.57, "HSE06, relaxed": 2.41}, "barrier's_range_across_methods": {"eV": 0.24, "percent_of_their_mean": 10}, "zero-point_change_eV": -0.07, "rates": {"100 °C": {"prefactor_THz": 820.0, "log10_of_the_rate_per_second": {"r²SCAN": -16.5, "HSE06": -17.6, "DD-PBE0": -17.7, "HISS": -19.7, "HSE06, relaxed": -17.6}, "range_in_decades": 3.2, "H's_rate_over_D's": 1.3}, "250 °C": {"prefactor_THz": 710.0, "log10_of_the_rate_per_second": {"r²SCAN": -7.6, "HSE06": -8.3, "DD-PBE0": -8.4, "HISS": -9.9, "HSE06, relaxed": -8.4}, "range_in_decades": 2.3, "H's_rate_over_D's": 1.2}, "400 °C": {"prefactor_THz": 670.0, "log10_of_the_rate_per_second": {"r²SCAN": -2.6, "HSE06": -3.2, "DD-PBE0": -3.2, "HISS": -4.4, "HSE06, relaxed": -3.2}, "range_in_decades": 1.8, "H's_rate_over_D's": 1.2}}}]}], "note_on_the_runs": "A run of rough relaxations has up to four, with the time of all and the steps of the longest.", "run_times": ["rough r²SCAN relaxations of a search, in our DFT code, 14 runs (146 atoms): 139 to 1,000 s each on 4 vCPUs (AMD EPYC, Intel Xeon).", "rough r²SCAN bands, with their saddles and descents, in our DFT code, 69 runs (146 atoms): 254 to 4,017 s each on 4 vCPUs (AMD EPYC, Intel Xeon).", "r²SCAN saddle search and single point, in our DFT code, 6 runs (146 atoms): 237 to 1,889 s each on 8 vCPUs (AMD EPYC, Intel Xeon).", "single points in HSE06, DD-PBE0, HISS, with the search for lower states, in our DFT code, 10 runs (146 atoms): 44 to 106 s each on one H100.", "HSE06 saddle search and single point, in our DFT code, 5 runs (146 atoms): 27 to 37 s each on one H100.", "r²SCAN relaxation and single point, in our DFT code, 5 runs (146 atoms): 225 to 1,056 s each on 8 vCPUs (AMD EPYC, Intel Xeon).", "HSE06 relaxation and single point, in our DFT code, 5 runs (146 atoms): 23 to 31 s each on one H100.", "the whole cell's rough r²SCAN force constants, by finite differences, in our DFT code, 11 runs (146 atoms): 139 to 182 s each on one H100.", "single points in r²SCAN, HSE06, DD-PBE0, HISS, with the search for lower states, in our DFT code, 6 runs (146 atoms): 45 to 62 s each on one H100."]}